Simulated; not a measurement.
{"compound": "Li2(C12H27N2Si)2", "formula": "C24H54Li2N4Si2", "g_per_mol": 468.8, "ligands_with_charges_guessed_from_their_bond_lengths": {"C12H27N2Si": "CC(C)(C)[N-][Si](C)(C)CN1CCCCC1, bound by 2 N to 2 metal atoms"}, "crystal": "The start is a measured structure (at 193 K, Colquhoun and Strohmann, 2012, doi:10.1039/c1dt11550b; COD 7017854). As it's used here, it's in P-1 and is made of molecules, with 2 C24H54Li2N4Si2 in a primitive cell.", "method": "Plane-wave PAW DFT in VASP 6.6.1, at 520 eV, without spin–orbit coupling. rev-vdW-DF2 relaxed the crystal, with its cell and in its starting symmetry unless a mode at Γ proved clearly unstable, and the free molecule. r²SCAN-D4, r²SCAN+rVV10 and, in all but the dearest crystals, PBE0-D4 are single points on those structures. The compound is taken to stay this crystal and to evaporate whole: melting, other crystal forms, the loss of a ligand and decomposition weren't calculated, so a value doesn't show that it can be sublimed. Each molecule is in a cube that keeps it over 9 Å from its images, with a dipole correction. The crystal's k-mesh is 2×2×2 for its energies, in a primitive cell of 11.0×11.0×14.2 Å, and repeats over at least 10.5 Å for its relaxation. PBE0's exact exchange is cut off at 7 Å in both phases. No other size of molecule was tried in the vapour. Every method shares rev-vdW-DF2's harmonic vibrations. The crystal has no thermal expansion or disorder, which overstates the entropy of sublimation and the pressure. The gas is ideal, with one conformer and any mirror image. Above its melting point the real pressure is the liquid's, which is lower. The vibrations come from finite differences, of 0.007 Å in the gas and 0.007 Å in the crystal, in a cell of 172 atoms at one k-point, with Phonopy and no dipole–dipole correction. Imaginary modes count as real, and none as under 8 cm⁻¹. By our own approximation, each group that can turn has a weak further spring, so that its entropy tends to a free rotor's and doesn't grow without limit.", "known_errors": ["In a check against measurements, rev-vdW-DF2 met our marks for enthalpies and temperatures, but missed our mark for changes between like compounds. They're mostly halides, carbonyls, cyclopentadienyls and β-diketonates, with no amide or alkoxide. Some vibrations, single points and gases' shapes were redone after its first scores.", "On 69 measured crystals the enthalpy's mean error was 13% in rev-vdW-DF2, 13% in r²SCAN-D4, 19% in r²SCAN+rVV10 and 11% in PBE0-D4, with biases of +8%, +3%, +17% and +3%. Part of that is the measurements', as two of one compound differ by 13% on average, in the 39 that have several. In rev-vdW-DF2 the change between 92 like pairs was off by 14 kJ/mol (81% of its mean size), with the right sign in 40 of the 53 changes of 10 kJ/mol or more.", "On 29, the kelvins at which a measured pressure is reached were off by 8%, 12%, 8% and 12%, in that order of methods, and the pressures by a mean 1.0, 1.6, 1.0 and 1.7 powers of ten. For the 16 metal-organics, hypothetical packings included, log10 of the calculated pressure over the measured one averaged +1.2, +1.9, +0.1 and +2.4, and 9 M(acac)3's entropies of sublimation were 12 to 20% too high, which r²SCAN+rVV10's high enthalpies offset.", "Hypothetical packings were off by 24% in 25 enthalpies and 15% in 6 temperatures, in rev-vdW-DF2. The worst temperature, ZrBr4's, was off by -44%.", "A second DFT program, our DFT code, repeated 44 early crystals' static energies on the same structures. It differed by a mean 1.5% in r²SCAN+rVV10, but was always lower in rev-vdW-DF2: by 4 to 7% for compounds with carbon, and by up to 18% for halides.", "In small crystals, 680 eV (six tested) or finer grids (five) moved the static energies by 0.6% at most. Another 3 Å on the least vacuum and the mesh's least repeat (eleven) moved them by up to 0.3%, or 2% in SbI3. A larger cell for the vibrations moved six crystals' entropies by up to 1.6%, and their lowest optical modes by up to 7%, but in 39 whose first cell had forces of over 0.04 eV/Å it moved the entropy by up to 6%, and in 17 of those a low mode by 10 to 58%. ", "For a random 30 early molecules of over 35 atoms, a longer search of the gas's shapes, from another seed, gained at most 0.6 kJ/mol (0.3% of the static energy). "], "spin": {"net_unpaired_electrons": "0", "about": "No other spin of the crystal's own molecule was calculated. The monomer's spin was chosen separately."}, "sublimation": [{"change": "Li2(C12H27N2Si)2, crystal → Li2(C12H27N2Si)2, gas", "static_energy_kJ_per_mol": {"rev-vdW-DF2": 149.6, "r²SCAN-D4": 128.7, "r²SCAN+rVV10": 152.1, "PBE0-D4": 120.3, "range": "31.8 kJ/mol, 23% of their mean size"}, "enthalpy_at_298_K_kJ_per_mol": {"rev-vdW-DF2": 147.2, "r²SCAN-D4": 126.3, "r²SCAN+rVV10": 149.7, "PBE0-D4": 117.9, "range": "31.8 kJ/mol, 24% of their mean size"}, "entropy_at_298_K_and_1_bar_J_per_mol_K": 238, "zero_point_change_kJ_per_mol": -1.1}, {"change": "1/2 Li2(C12H27N2Si)2, crystal → LiC12H27N2Si (the monomer), gas", "static_energy_kJ_per_mol": {"rev-vdW-DF2": 163.4, "r²SCAN-D4": 157.5, "r²SCAN+rVV10": 170.9, "PBE0-D4": 152.3, "range": "18.6 kJ/mol, 12% of their mean size"}, "enthalpy_at_298_K_kJ_per_mol": {"rev-vdW-DF2": 158.5, "r²SCAN-D4": 152.6, "r²SCAN+rVV10": 166.0, "PBE0-D4": 147.4, "range": "18.6 kJ/mol, 12% of their mean size"}, "entropy_at_298_K_and_1_bar_J_per_mol_K": 241, "zero_point_change_kJ_per_mol": -4.1}], "vapour_pressure_over_the_crystal": {"°C": [25, 175, 225, 275], "log10_Pa": {"r²SCAN-D4": [-4.7, 2.7, 4.1, 5.3], "r²SCAN+rVV10": [-8.8, -0.1, 1.7, 3.1], "PBE0-D4": [-3.2, 3.6, 5.0, 6.1]}, "K_at_which_it_is_133_Pa_(1_Torr)": {"rev-vdW-DF2": 504, "r²SCAN-D4": 432, "r²SCAN+rVV10": 514, "PBE0-D4": 403, "range": "111 K, 24% of their mean size"}, "share_of_the_molecules_there": {"Li2(C12H27N2Si)2": {"rev-vdW-DF2": 0.91, "r²SCAN-D4": 1.0, "r²SCAN+rVV10": 0.97, "PBE0-D4": 1.0}, "LiC12H27N2Si (the monomer)": {"rev-vdW-DF2": 0.087, "r²SCAN-D4": 0.00095, "r²SCAN+rVV10": 0.03, "PBE0-D4": 0.00021}}}, "parts_of_the_first_static_energy_kJ_per_mol": {"parting_the_rigid_molecules_in_rev-vdW-DF2": 153.5, "their_relaxing_in_the_gas_in_rev-vdW-DF2": -3.9, "the_D4_term_of_r²SCAN-D4": 95.5, "the_D4_term_of_PBE0-D4": 144.6}, "in_rev-vdW-DF2": {"mean_bonds_Å": {"measured": {"Li–N": 2.051, "Li to Li (bridged, and perhaps no bond)": 2.38}, "relaxed_crystal": {"Li–N": 2.041, "Li to Li (bridged, and perhaps no bond)": 2.379}, "gas": {"Li–N": 2.044, "Li to Li (bridged, and perhaps no bond)": 2.364}}, "crystal": {"density_g_per_cm3": 1.068, "short_contacts_between_molecules_Å": {"C···C": 3.31, "C···H": 2.75, "H···H": 2.18}, "lowest_optical_modes_at_Γ_cm-1": "26 33 36 40 42 46 47 51 52 54 61 63", "space_group": "P-1", "hall_symbol": "-P 1", "cell_Å_and_degrees": [10.979, 10.988, 14.187, 71.986, 82.013, 63.562], "fractional_sites": "Si 0.4798 0.3331 0.2718; Si 0.9492 0.1674 0.1201; N 0.5562 0.5605 0.1573; N 0.8821 0.9486 0.2597; N 0.6264 0.2670 0.3362; N 0.9055 0.2489 0.2125; C 0.1021 0.2016 0.3093; C 0.0432 0.3896 0.1459; C 0.5895 0.3365 0.4918; C 0.5564 0.1258 0.4912; C 0.5392 0.8478 0.1162; C 0.9650 0.6788 0.4166; C 0.6340 0.7445 0.0582; C 0.5126 0.7657 0.2194; C 0.8165 0.7716 0.3850; C 0.0444 0.7687 0.3933; C 0.5783 0.6404 0.0568; C 0.4619 0.6595 0.2131; C 0.8063 0.8612 0.2774; C 0.0268 0.8571 0.2853; C 0.9849 0.3133 0.2377; C 0.6374 0.2137 0.4452; C 0.4485 0.2046 0.2252; C 0.3097 0.4301 0.3298; C 0.8729 0.2820 0.9934; C 0.1373 0.0661 0.0929; C 0.5005 0.4626 0.1503; C 0.8672 0.0362 0.1552; C 0.8926 0.4258 0.2915; C 0.7873 0.1164 0.4747; Li 0.7152 0.3845 0.2410; Li 0.8111 0.1333 0.3019; H 0.0607 0.1498 0.3764; H 0.1597 0.2486 0.3319; H 0.1742 0.1193 0.2747; H 0.1164 0.3149 0.1059; H 0.0967 0.4420 0.1669; H 0.9604 0.4709 0.0943; H 0.6471 0.4005 0.4603; H 0.6027 0.2989 0.5732; H 0.4812 0.4062 0.4758; H 0.4463 0.1912 0.4794; H 0.5736 0.0788 0.5720; H 0.5871 0.0391 0.4568; H 0.4414 0.9153 0.0762; H 0.5821 0.9193 0.1214; H 0.9717 0.6221 0.4962; H 0.0117 0.5974 0.3759; H 0.7367 0.6856 0.0918; H 0.6458 0.8017 0.9810; H 0.4364 0.8387 0.2595; H 0.6070 0.7088 0.2640; H 0.7606 0.7064 0.3936; H 0.7654 0.8423 0.4333; H 0.1537 0.7015 0.4089; H 0.0088 0.8398 0.4416; H 0.4799 0.6997 0.0155; H 0.6485 0.5634 0.0173; H 0.4498 0.5965 0.2879; H 0.3598 0.7178 0.1768; H 0.8467 0.7907 0.2272; H 0.6993 0.9327 0.2568; H 0.0804 0.9253 0.2708; H 0.0729 0.7858 0.2359; H 0.5323 0.1545 0.1773; H 0.3534 0.2581 0.1820; H 0.4394 0.1194 0.2879; H 0.2729 0.3553 0.3816; H 0.2327 0.4967 0.2705; H 0.3121 0.4997 0.3704; H 0.8998 0.2197 0.9395; H 0.9092 0.3653 0.9631; H 0.7610 0.3344 0.9974; H 0.1735 0.1338 0.0327; H 0.2047 0.0243 0.1570; H 0.1518 0.9751 0.0673; H 0.5699 0.3991 0.1014; H 0.4008 0.5239 0.1111; H 0.7568 0.0978 0.1395; H 0.9065 0.9674 0.1041; H 0.8119 0.5159 0.2417; H 0.9510 0.4704 0.3159; H 0.8450 0.3802 0.3583; H 0.8229 0.0170 0.4536; H 0.8014 0.0854 0.5554; H 0.8538 0.1695 0.4395"}, "gas": {"Li2(C12H27N2Si)2": {"search": "The learned potential OrbMol-v2 relaxed 24 shaken starts, with any groups turned, and no other isomer tried. DFT relaxed the shape that it has in the crystal's start, and the potential's lowest. They ended within 0.3 kJ/mol.", "ligand_atoms_at_bonding_distance": "Li has 3 N (×2)", "dipole_D": 0.67, "symmetry_within_0.3_Å": {"symmetry_number": 2, "is_chiral": true}, "lowest_modes_cm-1": "27 33 42 52 61 63 63 69 76 85 87 93", "structure_Å": "Si 0.057 1.628 -2.143; Si -1.463 -2.052 0.947; N 1.366 -0.948 -2.457; N -2.480 0.612 1.510; N 0.567 1.524 -0.514; N 0.082 -1.328 1.066; C 1.114 -1.596 3.318; C 1.300 -3.459 1.646; C 2.694 2.745 -0.078; C 0.525 4.010 -0.092; C 3.756 -2.539 -3.111; C -3.379 2.653 3.432; C 2.478 -3.174 -2.561; C 3.844 -1.079 -2.666; C -3.204 2.954 1.943; C -2.467 1.494 3.838; C 1.255 -2.341 -2.932; C 2.572 -0.314 -3.023; C -3.399 1.693 1.107; C -2.677 0.283 2.933; C 1.208 -1.928 1.813; C 1.182 2.649 0.220; C -1.756 2.089 -2.468; C 0.997 2.761 -3.356; C -1.799 -3.162 -0.557; C -2.127 -3.102 2.394; C 0.154 -0.175 -2.820; C -2.687 -0.589 0.665; C 2.538 -1.342 1.290; C 1.021 2.416 1.739; Li 1.066 -0.448 -0.467; Li -0.478 0.625 0.967; H 1.082 -0.504 3.466; H 1.974 -1.996 3.883; H 0.196 -2.024 3.750; H 0.426 -3.961 2.086; H 2.200 -3.866 2.138; H 1.344 -3.722 0.576; H 3.192 1.794 0.171; H 3.178 3.551 0.501; H 2.863 2.947 -1.146; H 0.683 4.296 -1.143; H 0.943 4.815 0.537; H -0.561 3.958 0.090; H 3.737 -2.583 -4.216; H 4.646 -3.102 -2.785; H -3.170 3.547 4.041; H -4.431 2.373 3.625; H 2.543 -3.254 -1.461; H 2.347 -4.197 -2.948; H 4.705 -0.575 -3.136; H 4.004 -1.029 -1.574; H -3.921 3.722 1.608; H -2.193 3.360 1.759; H -2.652 1.194 4.883; H -1.411 1.812 3.781; H 1.125 -2.342 -4.040; H 0.343 -2.775 -2.495; H 2.627 0.714 -2.639; H 2.473 -0.249 -4.133; H -4.452 1.338 1.208; H -3.228 1.905 0.041; H -1.969 -0.516 3.199; H -3.707 -0.123 3.083; H -2.457 1.376 -2.006; H -1.971 2.109 -3.551; H -1.984 3.092 -2.070; H 0.619 3.795 -3.305; H 0.817 2.407 -4.386; H 2.086 2.799 -3.207; H -2.829 -3.557 -0.534; H -1.114 -4.027 -0.567; H -1.673 -2.623 -1.509; H -1.774 -4.144 2.322; H -1.864 -2.732 3.396; H -3.229 -3.135 2.333; H -0.719 -0.734 -2.431; H 0.025 -0.156 -3.928; H -2.596 -0.267 -0.390; H -3.733 -0.963 0.773; H 2.719 -1.650 0.243; H 3.400 -1.701 1.874; H 2.541 -0.240 1.344; H -0.044 2.458 2.033; H 1.538 3.191 2.328; H 1.439 1.441 2.043"}, "LiC12H27N2Si (the monomer)": {"search": "The learned potential OrbMol-v2 relaxed 24 shaken starts, with its groups turned and its ligands swung about the metal. DFT relaxed the shape that it has in the crystal's start, and the potential's lowest. They ended within 0.3 kJ/mol.", "net_unpaired_electrons": 0, "ligand_atoms_at_bonding_distance": "Li has 2 N", "dipole_D": 5.51, "symmetry_within_0.3_Å": {"symmetry_number": 1, "is_chiral": true}, "lowest_modes_cm-1": "14 37 61 71 100 119 155 158 167 173 179 196", "structure_Å": "Si 0.787 -0.310 1.365; N 0.962 0.989 0.294; N -0.677 -1.351 -0.936; C 0.276 3.143 1.311; C 2.664 2.395 1.456; C 1.691 3.062 -0.744; C -3.032 -1.511 -2.684; C -1.662 -2.047 -3.105; C -2.866 -0.410 -1.635; C 1.388 2.350 0.589; C -0.844 -2.467 -1.886; C -2.001 -0.886 -0.471; C 2.339 -1.069 2.153; C -0.425 -0.116 2.819; C 0.166 -1.749 0.224; Li 0.374 0.332 -1.310; H -0.644 3.132 0.705; H 0.568 4.193 1.488; H 0.045 2.684 2.285; H 2.471 1.959 2.450; H 3.021 3.428 1.606; H 3.467 1.811 0.978; H 2.495 2.531 -1.280; H 2.004 4.110 -0.599; H 0.787 3.070 -1.381; H -3.625 -2.337 -2.250; H -3.592 -1.140 -3.557; H -1.111 -1.264 -3.661; H -1.767 -2.905 -3.788; H -3.845 -0.082 -1.249; H -2.397 0.480 -2.098; H -1.344 -3.320 -1.374; H 0.158 -2.813 -2.186; H -1.837 -0.072 0.252; H -2.515 -1.715 0.068; H 3.138 -1.200 1.405; H 2.116 -2.058 2.591; H 2.739 -0.437 2.961; H 0.002 0.549 3.589; H -0.621 -1.088 3.305; H -1.393 0.316 2.517; H 1.068 -2.239 -0.185; H -0.359 -2.529 0.823"}}}, "run_times": ["r²SCAN single point on a molecule, to choose its spin, in VASP (86 atoms): 75 s on 32 vCPUs (Intel Xeon).", "rev-vdW-DF2 relaxation of a crystal and its cell in VASP (172 atoms): 528 s on 16 vCPUs (AMD EPYC).", "rev-vdW-DF2 force constants of a crystal by finite differences in VASP, 5 runs (172 atoms): 3,751 to 5,891 s each on 16 vCPUs (AMD EPYC).", "phonons and free energies from the force constants, in Phonopy (172 atoms): 7 s on 4 vCPUs (Intel Xeon).", "single points on a crystal, up to r²SCAN+rVV10, in VASP (172 atoms): 2,833 s on 16 vCPUs (Intel Xeon).", "single points on a crystal, up to PBE0, in VASP (172 atoms): 9,622 s on 32 vCPUs (AMD EPYC).", "rev-vdW-DF2 single point on a molecule in its crystal's shape, in VASP (86 atoms): 159 s on 32 vCPUs (AMD EPYC).", "a search of a molecule's shapes, with the learned potential OrbMol-v2, 3 runs (43 to 86 atoms): 53 to 357 s each on 8 vCPUs (AMD EPYC, Intel Xeon).", "rev-vdW-DF2 relaxation of a molecule in VASP, 2 runs (86 atoms): 429 to 732 s each on 32 vCPUs (AMD EPYC, Intel Xeon).", "rev-vdW-DF2 force constants of a molecule by finite differences in VASP, 12 runs (86 atoms): 1,172 to 1,807 s each on 32 vCPUs (AMD EPYC, Intel Xeon).", "single points on a molecule, up to r²SCAN+rVV10, in VASP (86 atoms): 685 s on 32 vCPUs (Intel Xeon).", "single points on a molecule, up to PBE0, in VASP (86 atoms): 306 s on 32 vCPUs (Intel Xeon).", "r²SCAN single point on a molecule, to choose its spin, in VASP (43 atoms): 69 s on 16 vCPUs (Intel Xeon).", "rev-vdW-DF2 relaxation of a molecule in VASP, 2 runs (43 atoms): 448 to 582 s each on 16 vCPUs (AMD EPYC, Intel Xeon).", "rev-vdW-DF2 force constants of a molecule by finite differences in VASP, 6 runs (43 atoms): 1,897 to 2,682 s each on 16 vCPUs (AMD EPYC, Intel Xeon).", "single points on a molecule, up to r²SCAN+rVV10, in VASP (43 atoms): 470 s on 16 vCPUs (Intel Xeon).", "single points on a molecule, up to PBE0, in VASP (43 atoms): 346 s on 16 vCPUs (AMD EPYC)."]}